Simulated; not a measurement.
{"formula": "CdTe", "space_group": "F-43m", "property": "point defect", "of": {"defect": "W on Cd's site"}, "method": {"name": "DD-RSH-CAM supercell at one k-point, with the atoms relaxed from where r²SCAN+rVV10 left them after a search in PBEsol, and corrected for its size, with r²SCAN+rVV10's changes of energy in a larger supercell of 128 atoms", "program": "VASP 6.6.1, with our DFT code for the band gap and the permittivities, and pydefect 0.10.1 for the correction", "known_error": "Only four levels of V to Ni in semiconductors were checked, which were 0.5 eV from measured ones on average and up to 1.2; those tests had no larger supercell, no relaxation in the hybrid and no 4d or 5d guest. This method failed a later check on impurities of many sorts, though it would have passed without the cases in Ge. It missed 6 of 24 measured levels, and we allowed at most a fifth. With each missed one put at a band edge, it was off by 19% of the gap on average, and a guess of mid-gap by 28%. That leaves out 82 more, which it hadn't settled or hadn't been run for. Of the 17 in hosts other than Ge it missed 3, and was off by 14%, against that guess's 25%."}, "notes": ["Charges from +4 to −2 were calculated, in a supercell of 54 atoms whose images lie 13.8 Å apart. There, at one mean-value k-point, away from Γ, VASP relaxed 29 defect structures with PBEsol, and then, with r²SCAN+rVV10, the best at each charge that the defect held. A relaxation stops, often at its first step in the second functional, once it is predicted to gain under 4 meV more in the first or 8 meV in the second, and that gain is counted. One that runs out of steps may have up to 50 meV left. The size correction (after Kumagai and Oba) uses a static permittivity of 10.5.", "Where W has a partly filled d or f shell, its levels are less sure, since its starting structures and spins come from semilocal functionals, and a hybrid too can misplace such a shell.", "Each charge's spin was chosen at a k-point that splits degenerate levels, and in PBEsol unless another came close there, so a higher one may be the true one. Only the nearest neighbours are listed, so longer bonds may be left out.", "Spin–orbit coupling is left out, though it is strong in the 5d shell of W, so any level or spin that involves that shell is less sure.", "The remaining notes are on the crystal's structure and ground state.", "Without spin–orbit coupling, a narrow gap in r²SCAN+rVV10 of a compound of Sb, Te, Hg or Tl can be too wide as well as too narrow.", "With spin–orbit coupling a gap in r²SCAN+rVV10 is usually too narrow, so it needn't be nearer the real one than the gap without."], "caution": "Some of these results are doubtful; see the notes after them.", "values": {"host_band_gap_eV": 1.97, "stable_charges": [2, 1, 0], "transition_levels": [{"charges": "+2/+1", "above_valence_band_eV": 0.79, "below_conduction_band_eV": 1.18}, {"charges": "+1/0", "above_valence_band_eV": 1.83, "below_conduction_band_eV": 0.14}], "capture_of_a_carrier": {"charge_before": 2, "captures": "electron", "zero_phonon_line_eV": 1.18, "relaxation_energy_eV": 0.3, "mean_phonon_energy_meV": 15, "huang_rhys_factor": 20.7, "classical_barrier_to_nonradiative_capture_eV": 0.64, "emission_peak_if_radiative_eV": 0.88, "emission_width_at_300_K_eV": 0.3}}, "structure": {"cell": {"a": 6.52}, "sites": [["Cd", "4a", 0, 0, 0], ["Te", "4c", 0.25, 0.25, 0.25]], "relaxed_in": "r²SCAN+rVV10", "starting_structure": "a measured one from the Crystallography Open Database"}, "ground_state": {"method": "r²SCAN+rVV10", "program": "our DFT code", "energy_above_hull_meV_per_atom": 0, "magnetic_order": "none"}, "notes_on_the_results": {"notes": ["VASP then relaxed the perfect cell and seven of the defect's structures in DD-RSH-CAM, on the same lattice but without dispersion forces. The perfect cell's atoms hardly moved. The valence-band top is the perfect cell's highest level, moved by r²SCAN's step from its k-point to the true top, and the gap of 2.0 eV is DD-RSH-CAM's by our DFT code. These values leave out spin–orbit coupling, which narrows the ground state's gap by 0.26 eV. DD-RSH-CAM's share of exact exchange falls from 100% at short range to 13% at long range, which is the inverse of the crystal's electronic permittivity, and is half way between at 0.4 Å.", "With r²SCAN+rVV10, VASP also relaxed the states that are stable or nearly so in a larger supercell, of 128 atoms whose images lie 18.4 Å apart, and corrected them likewise. That changed their energies by −0.01 eV at +2, +0.06 eV at +1 and 0.00 eV at 0. DD-RSH-CAM wasn't run in that cell, and its energies at those charges are given the same changes.", "As the Fermi level rises through the gap, the defect's charge goes from +2 to +1, then 0. (+2/+1) lies 0.79 eV above the valence-band top and 1.18 eV below the conduction-band bottom. (+1/0) lies 1.83 eV above the valence-band top and 0.14 eV below the conduction-band bottom. No negative state was found to be stable in the gap (though the crossing (0/−1) lies only 0.43 eV inside the conduction band).", "Counting from the valence-band top, the study from r²SCAN+rVV10's energies, in HSE06's gap of 1.6 eV, has (+2/+1) at 0.76 eV; (+1/0) at 1.45 eV. That puts (+2/+1) 0.81 eV and (+1/0) 0.12 eV below HSE06's conduction-band bottom.", "At a charge of +2, with two unpaired electrons and 86% of the atoms' spin on one W, it has 4 Te at 2.62 Å, where Cd had 4 Te at 2.82 Å. At a charge of +1, with three unpaired electrons and 87% of the atoms' spin on one W, it has 4 Te at 2.67 Å, where Cd had 4 Te at 2.82 Å. At a charge of 0, it has 4 Te at 2.63 Å, where Cd had 4 Te at 2.82 Å.", "The defect's own relaxation in DD-RSH-CAM gained 0.05 eV at +4, 0.01 eV at +3, 0.02 eV at +2, 0.01 eV at +1, 0.01 eV at 0, 0.01 eV at −1 and 0.01 eV at −2.", "At a charge of +2 the defect can capture an electron from the conduction-band bottom, which frees 1.18 eV. The atoms then move, by 5.0 amu^½ Å in mass-weighted distance, and give 0.30 eV to phonons, so the emission peaks at 0.88 eV. Of that relaxation, 0.04 eV is the correction for the cell's size, mostly for the ions' polarisation beyond it. The motion and its forces are only those within the cell. By the forces that set off that motion, the phonons' mean energy is 15 meV, and so the Huang–Rhys factor is 21. That makes the band 0.16 eV wide at half its height in the cold, and 0.30 eV at 300 K. The two states' parabolas cross 0.64 eV up, which is the classical barrier to capture without light. Any error in DD-RSH-CAM's gap passes into these energies. Stiff modes rule the phonons' mean energy, so the Huang–Rhys factor is a lower bound. This isn't the light of a transition within W's own d or f shells, which wasn't calculated. This hybrid's light wasn't checked against measurement.", "In r²SCAN another spin lay about as low at a charge of 0. The hybrid may not have been run with that spin, so such a charge may be more stable than it seems here.", "The functionals r²SCAN+rVV10, HSE06 and DD-RSH-CAM agree that this defect can turn positive (a donor level), and that it is stable at a charge of +2, +1 and 0. A level counts here however deep it is, and needn't dope the crystal. Of the levels that can be compared, (+2/+1) differs most: r²SCAN+rVV10, HSE06 and DD-RSH-CAM put it 48%, 46% and 40% of the way up their gaps, and differ by 8% of the gap. These results aren't independent: each hybrid starts from r²SCAN+rVV10's structures and spins and tries no other charge, and r²SCAN+rVV10 takes HSE06's band edges."]}, "run_times": {"this_property": ["Our DFT code, r²SCAN DFPT permittivity and Born charges with their ground state (2 atoms, 7×7×7 k-mesh, 10×10×10 k-mesh for the density and further k-points of its own for the field's response): 17 s on 4 vCPUs (AMD EPYC).", "Our DFT code, RPA@r²SCAN dielectric matrix at one q-point with its ground state (2 atoms, 2×2×2 k-mesh, 622 empty bands, 150 eV screening cutoff): 3 s on 4 vCPUs (AMD EPYC).", "Our DFT code, DD-RSH-CAM single point (2 atoms, 6×6×6 k-mesh): 12 s on 16 vCPUs (AMD EPYC).", "Our DFT code, r²SCAN single point, 2 runs (2 atoms): 2 s (5×5×5 k-mesh) and 3 s (8×8×8 k-mesh) on 4 vCPUs (Intel Xeon 6975P-C).", "Our DFT code, r²SCAN single point with band energies, 3 runs (2 atoms): from 3 s (7×7×7 k-mesh, bands at 4 k-points) to 5 s (5×5×5 k-mesh, bands at 2 k-points) on 4 vCPUs, summing to 12 s.", "Our DFT code, HSE06 single point (2 atoms, 6×6×6 k-mesh): 4 s on 16 vCPUs (AMD EPYC).", "Our DFT code, r²SCAN DFPT Γ-point phonons, permittivity and Born charges with their ground state (2 atoms, 7×7×7 k-mesh, 10×10×10 k-mesh for the density and further k-points of its own for the field's response): 36 s on 4 vCPUs (AMD EPYC).", "pydefect, finite-size charge corrections, 41 runs: 2 to 3 s each on 4 vCPUs, summing to 92 s.", "Its runs, timed or not, include those on the perfect crystal, and the semilocal search for the defect's structures."]}}